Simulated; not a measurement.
{"formula": "AsSeI", "space_group": "P2_1/c", "property": "the gap and the moments in HISS, a hybrid with two range separations", "method": {"name": "a middle-range hybrid, starting from the crystal as relaxed in r²SCAN+rVV10", "program": "dft", "run_in": "HISS", "in_general": "HISS has exact exchange only at middle range (Lucero et al., 2012). Spin–orbit coupling and zero-point motion are left out. Allowing for those, in our tests it usually beat HSE06 in main-group semiconductors above 1.5 eV (tetrahedral ones mostly within 0.3), copper and silver halides, and wide-gap ionic crystals, though there it stays too narrow. Narrower gaps were too wide, and transition-metal oxides' by up to 3 eV. The DFT code gives the levels and the moments, and our own scripts find the band edges among them.", "caveats": ["Spin–orbit coupling, which is left out, may narrow this gap. In our tests on 207 iodides, pooled over methods from PBE and r²SCAN to hybrids and G₀W₀, it took 0.2 eV off the gap in the median, and up to 0.5.", "The authors of HISS fitted its three parameters partly to the band gaps of a small set of solids, and this crystal may have been among them."]}, "notes": ["The DFT code calculated the crystal as relaxed in r²SCAN+rVV10, with no atom moved, in HISS, which has exact exchange only at middle range, on PBE: at most 36%, where two electrons are 0.8 Å apart, and none where they meet or are far apart."], "values": {"band_gap_by_HISS_in_eV": 2.33, "excess_of_the_least_direct_gap_over_the_band_gap_by_HISS_in_eV": 0.06}, "structure": {"cell": {"a": 8.903, "b": 4.097, "c": 13.001, "beta": 130.51}, "sites": [["As", "4e", 0.2207, 0.1269, 0.3616], ["Se", "4e", 0.0882, 0.5458, 0.1853], ["I", "4e", 0.3587, -0.0036, 0.0808]], "relaxed_in": "r²SCAN+rVV10", "starting_structure": "a measured one from the Crystallography Open Database"}, "notes_on_the_results": {"notes": ["Band gap (HISS): 2.33 eV, indirect, from Γ to the zone-boundary point k = (0.5, 0, 0). The least direct gap is 2.39 eV, at the zone-boundary point k = (0.5, 0, 0). Spin–orbit coupling, which is left out, may narrow this gap. In our tests on 207 iodides, pooled over methods from PBE and r²SCAN to hybrids and G₀W₀, it took 0.2 eV off the gap in the median, and up to 0.5. r²SCAN+rVV10's own gap is 1.58 eV, and its least direct gap is 1.64 eV. Here k is in the reciprocal axes of the conventional cell."]}, "run_times": {"this_calculation": ["HISS single point with band energies (12 atoms, 30 k-points, bands at 3 k-points): 3.5 min on 16 vCPUs (Intel Xeon)."]}}